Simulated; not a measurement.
{"material": "amorphous Ta₂O₅", "defect": "interstitial B", "method": "These results are calculated by density functional theory, in the hybrid HSE06 unless a key names another functional. The film is modelled by 6 periodic cells, with no surface, which were chosen from 8 for a low energy and a wide gap. First the learned potential PET-MAD-S 1.6 quenched them from the melt at about 70 K/ps, with springs to keep hot anions from pairing. r²SCAN then aged each by keeping whichever of over 100 local disturbances lowered it, and r²SCAN+rVV10 relaxed it to zero stress. Plain r²SCAN then relaxed its atoms once more. Each site is a random hollow of a cell. The film only relaxes about the defect, and isn't melted or annealed with it, so an impurity that was there during growth may be bonded otherwise. The search can move the defect by a bond or more, and to another place at each charge. Our plane-wave PAW DFT code relaxed each charge at fixed volume and spin, first in r²SCAN (500 eV) from distorted starts and from the neighbouring charges' structures, and then in HSE06 (450 eV) from the best of those, at Γ. Spin–orbit coupling and zero-point motion are left out. Charged cells have Kumagai and Oba's correction, and vertical levels that of Gake et al., both in our own code, with the film's dielectric constants from perturbation theory in r²SCAN, at Γ in one to three of its cells.", "known_error": "In our tests, mostly on vacancies, H and main-group guests in oxides and nitrides, a site's thermodynamic level in HSE06 moved by 0.05 eV in VASP at the same structures (root mean square), by 0.2 in a cell four times as large, and by 0.2 with 60% more starts, which moved a mean of six sites by 0.1. Most hardly moved, and a few by 1 eV or more. Those starts moved HSE06's vertical levels by 0.4 eV, and formation energies in both HSE06 and r²SCAN by 0.2, apart from two sites in Si₃N₄. Where we compared them, HSE06's gaps of such cells lay from about 1.5 eV under measured ones (SiO₂ and AlN) to about 1 over (Nb₂O₅), so whether a level near an edge is in a real film's gap isn't settled.", "check_against_measurements": "In HSE06, eleven vertical levels in amorphous oxides were 0.9 eV from measured absorption, photoemission and detrapping energies (root mean square), which misses our bar of 0.6, though an absorption also has the attraction that these leave out. The error in a change was 1.2 eV, against 2.1 for predicting none. HSE06's thermodynamic levels in two silicate glasses failed against redox potentials in melts: under 80% of pairs were in order, and changes were worse than predicting none. A melt compensates each charge and these cells don't, and the errors follow the defect's charge, by about 1 eV for each unit.", "definitions": "A level is the Fermi level at which two relaxed charges are equal in energy, whatever barrier lies between them. A vertical level keeps the atoms of its first charge, and has no attraction between electron and hole. Each method's edges are its own highest filled and lowest empty levels of the same cell with nothing added. They can be tail states, and they and the film's own traps can lie on the miscoordinated atoms that a fast quench leaves. U is the level at which a charge gains an electron less that at which it loses one. It is given only at sites where every carrier is on or beside the defect, and the spin on the B changes in both steps with no bond between anions made or broken, so its mean needn't be the difference of the mean levels. A carrier counts as spread if under about half of it lies in a sphere of 15 atoms' volume. So small a cell can't hold a shallow, hydrogen-like state. A state with no unpaired electron is spin-restricted. Each method has its own state of each charge, which is the lowest that it found, except that one with a spread carrier has to be 0.7 eV lower to count, and one with a carrier trapped elsewhere 0.5 eV. Charges that weren't tried can be lower, as the film itself can trap further carriers. A bond is any contact within 0.45 Å of the covalent radii's sum that no third atom bridges at over 80°. Formation energies have the Fermi level at the method's own valence edge, and exchange atoms with α-rhombohedral B. They leave out what the glass itself gained, where undoing the defect shows a gain. If the B held all the change, its formal valence would be the charge. An atom's spin or share is that in its Voronoi cell.", "charges_tried": ["+3", "+2", "+1"], "site": "5 of 6", "place_angstrom": [6.2, 9.24, 3.65], "the_host_cells_atoms_by_number_of_bonds_in_r2scan": {"O": {"2": 46, "3": 28, "4": 1}, "Ta": {"5": 4, "6": 22, "7": 4}}, "structure_before_relaxing_made_from_the_r2scan_host": {"lattice_angstrom": [[11.188, -0.169, 0.145], [-0.169, 11.082, -0.002], [0.145, -0.003, 11.201]], "positions_angstrom": {"O1": [6.1, 0.51, 3.44], "O2": [3.11, 2.19, 7.35], "O3": [4.38, 4.87, 0.02], "O4": [6.13, 5.09, 5.58], "O5": [0.82, 10.47, 2.0], "O6": [4.6, 9.61, 4.82], "O7": [9.09, 10.78, 1.97], "O8": [0.57, 0.98, 8.39], "O9": [0.73, 4.13, 7.54], "O10": [9.71, 7.68, 3.4], "O11": [3.5, 2.63, 1.59], "O12": [9.59, 8.35, 9.29], "O13": [4.01, 9.97, 1.25], "O14": [8.76, 10.92, 9.41], "O15": [4.6, 9.09, 10.07], "O16": [3.33, 5.51, 2.93], "O17": [3.1, 0.1, 9.02], "O18": [5.71, 1.5, 1.23], "O19": [4.59, 2.23, 10.13], "O20": [6.05, 4.83, 8.09], "O21": [6.39, 0.8, 9.21], "O22": [9.71, 0.14, 6.88], "O23": [9.81, 6.3, 5.38], "O24": [10.11, 3.0, 6.06], "O25": [3.86, 6.84, 5.2], "O26": [0.37, 4.98, 4.87], "O27": [10.15, 3.55, 3.37], "O28": [6.95, 10.17, 12.5], "O29": [2.79, 3.98, 9.33], "O30": [-0.03, 6.55, 7.56], "O31": [8.14, 2.35, 8.05], "O32": [9.14, 8.61, 0.85], "O33": [0.93, 9.66, 8.52], "O34": [7.57, 3.11, 5.21], "O35": [7.09, 9.66, 7.77], "O36": [0.01, 6.6, 10.35], "O37": [0.49, 1.55, 3.14], "O38": [0.89, 6.17, 2.88], "O39": [8.79, 1.08, 3.94], "O40": [1.52, 7.44, 5.15], "O41": [5.89, 5.18, 2.36], "O42": [2.36, 9.25, 3.44], "O43": [8.45, 7.59, 7.0], "O44": [1.82, 1.86, 10.88], "O45": [2.09, 7.64, 9.39], "O46": [1.74, 10.23, 5.74], "O47": [2.69, 7.3, 1.06], "O48": [7.92, 6.28, 9.79], "O49": [4.79, 10.83, 7.16], "O50": [7.19, 0.45, 6.14], "O51": [6.9, 3.79, 10.48], "O52": [0.43, 8.21, 1.3], "O53": [1.65, 4.66, 0.56], "O54": [2.71, 4.32, 5.5], "O55": [5.72, 6.98, 11.16], "O56": [10.16, 5.57, 1.59], "O57": [7.99, 1.14, 0.3], "O58": [3.09, 0.8, 3.71], "O59": [7.5, 2.82, 2.52], "O60": [0.53, 1.07, 5.44], "O61": [8.24, 5.35, 3.58], "O62": [7.25, 9.03, 10.39], "O63": [5.06, 3.07, 3.88], "O64": [3.33, 8.65, 7.23], "O65": [7.87, 9.23, 5.02], "O66": [10.68, -0.37, -0.19], "O67": [5.18, 7.85, 2.11], "O68": [5.91, 7.12, 8.54], "O69": [3.61, 5.64, 7.52], "O70": [5.64, 2.48, 7.24], "O71": [10.62, 9.77, 4.23], "O72": [2.04, 9.85, 10.88], "O73": [10.64, 8.9, 6.71], "O74": [8.71, 4.79, 7.34], "O75": [5.92, 7.94, 6.22], "Ta76": [8.67, 10.23, 11.2], "Ta77": [4.54, 1.67, 2.87], "Ta78": [6.48, 2.0, 10.72], "Ta79": [6.83, 4.14, 3.71], "Ta80": [2.9, 3.38, -0.1], "Ta81": [3.0, 8.69, 5.35], "Ta82": [2.57, 3.99, 7.44], "Ta83": [1.21, 0.3, 10.06], "Ta84": [7.77, 7.99, 8.67], "Ta85": [10.18, 5.46, 3.55], "Ta86": [0.65, 6.26, 0.85], "Ta87": [8.11, 0.46, 7.83], "Ta88": [3.06, 9.19, 9.05], "Ta89": [5.53, 8.94, 0.55], "Ta90": [11.35, 10.69, 7.07], "Ta91": [5.21, 6.3, 6.72], "Ta92": [6.24, 5.57, 9.9], "Ta93": [4.51, 6.12, 1.58], "Ta94": [7.18, 3.6, 6.96], "Ta95": [10.26, 9.18, 2.29], "Ta96": [4.57, 1.22, 8.19], "Ta97": [10.3, 2.02, 4.45], "Ta98": [7.61, 0.88, 2.38], "Ta99": [10.47, 4.8, 6.7], "Ta100": [0.14, 7.77, 8.89], "Ta101": [9.44, 8.26, 5.37], "Ta102": [1.36, 0.01, 3.9], "Ta103": [2.2, 5.79, 4.43], "Ta104": [6.16, 9.85, 5.91], "Ta105": [2.3, 9.15, 1.49], "B106": [6.2, 9.24, 3.65]}}, "gap_in_hse06_ev": 4.89, "gap_in_r2scan_ev": 3.77, "levels": [{"charges": "+3/+2", "above_valence_edge_in_hse06_ev": 4.66, "below_conduction_edge_in_hse06_ev": 0.23, "above_valence_edge_in_r2scan_ev": 3.44, "notes_on_hse06": ["Here the spin changes on the atoms beside the B, and hardly on the B itself."]}, {"charges": "+2/+1", "above_valence_edge_in_hse06_ev": 3.77, "below_conduction_edge_in_hse06_ev": 1.12, "above_valence_edge_in_r2scan_ev": 3.52, "notes_on_hse06": ["Here the spin changes on the atoms beside the B, and hardly on the B itself."]}, {"charges": "+3/+1", "above_valence_edge_in_hse06_ev": 4.22, "below_conduction_edge_in_hse06_ev": 0.67, "above_valence_edge_in_r2scan_ev": 3.48}], "vertical_levels": [{"from_charge": "+2", "to_charge": "+3", "above_valence_edge_in_hse06_ev": 2.99, "below_conduction_edge_in_hse06_ev": 1.89}, {"from_charge": "+1", "to_charge": "+2", "above_valence_edge_in_hse06_ev": 2.33, "below_conduction_edge_in_hse06_ev": 2.56}], "states_in_hse06": [{"charge": "+3", "unpaired_electrons": 0, "lowest_of_the_charges_tried_at_fermi_levels": "below 4.22 eV", "formation_energy_in_r2scan_ev": -8.35, "correction_included_in_hse06_ev": 0.7, "bonds_of_the_added_B": "O at 1.36, O at 1.39, O at 1.40 Å", "other_minima": [{"uncorrected_energy_over_this_in_hse06_ev": 0.52, "unpaired_electrons": 0}], "unpaired_electrons_tried_in_either_method": [0], "starts": {"HSE06": 2, "r²SCAN": 10}, "largest_force_ev_per_angstrom": 0.042, "relaxed_positions_of_atoms_that_moved_over_0.15_angstrom": {"O4": [6.24, 5.08, 5.74], "O6": [4.78, 9.28, 4.48], "O16": [3.15, 5.18, 2.78], "O20": [6.26, 4.81, 8.31], "O25": [3.85, 7.21, 4.29], "O29": [2.98, 4.16, 9.25], "O40": [1.74, 7.32, 5.43], "O41": [5.8, 5.28, 2.57], "O44": [1.83, 1.92, 10.72], "O48": [8.07, 6.35, 9.95], "O49": [4.72, 10.92, 6.84], "O51": [6.97, 3.78, 10.64], "O54": [2.79, 4.44, 5.44], "O55": [5.86, 7.0, 11.47], "O67": [5.17, 7.9, 2.44], "O68": [6.02, 7.1, 8.78], "O69": [3.76, 5.76, 7.31], "O75": [5.68, 7.92, 6.33], "Ta91": [5.5, 6.24, 7.04], "Ta92": [6.44, 5.57, 10.12], "Ta93": [4.4, 6.01, 1.64], "B106": [4.7, 8.13, 3.69]}}, {"charge": "+2", "unpaired_electrons": 1, "carriers": "on or beside the defect", "formation_energy_in_r2scan_ev": -4.92, "correction_included_in_hse06_ev": 0.44, "bonds_of_the_added_B": "O at 1.34, O at 1.39, O at 1.39 Å", "atoms_with_most_spin": [{"atom": "Ta105", "spin": 0.61, "from_the_added_atom_angstrom": 2.8, "bonds": "O at 1.93, O at 2.03, O at 2.06, O at 2.06, O at 2.09, O at 2.12 Å"}], "other_minima": [{"uncorrected_energy_over_this_in_hse06_ev": -0.36, "unpaired_electrons": 1, "carriers": "some trapped elsewhere in the film"}], "unpaired_electrons_tried_in_either_method": [1], "starts": {"HSE06": 4, "r²SCAN": 22}, "largest_force_ev_per_angstrom": 0.042, "relaxed_positions_of_atoms_that_moved_over_0.15_angstrom": {"O1": [6.41, 0.05, 3.78], "O2": [3.1, 2.07, 6.64], "O3": [4.34, 4.9, -0.14], "O4": [6.06, 5.44, 5.33], "O6": [4.73, 9.05, 4.02], "O7": [9.01, 10.73, 2.15], "O9": [0.92, 4.14, 7.39], "O11": [3.27, 3.09, 1.72], "O13": [4.25, 9.72, 1.68], "O14": [8.83, 10.96, 9.63], "O16": [3.37, 5.71, 2.94], "O17": [3.66, 0.09, 8.5], "O18": [5.66, 1.42, 1.62], "O19": [4.54, 2.16, 10.74], "O20": [6.17, 4.88, 7.93], "O21": [6.52, 0.75, 9.5], "O22": [9.57, -0.02, 7.01], "O29": [3.0, 3.59, 9.08], "O31": [8.2, 2.16, 8.01], "O34": [7.47, 3.26, 5.33], "O35": [7.23, 9.52, 8.03], "O39": [8.82, 1.12, 4.1], "O40": [1.55, 7.59, 5.17], "O41": [5.82, 5.06, 2.23], "O43": [8.38, 7.5, 6.88], "O49": [4.22, 10.63, 5.78], "O50": [6.54, 0.25, 6.61], "O51": [6.8, 3.67, 10.28], "O53": [1.69, 4.79, 0.31], "O54": [2.76, 4.42, 5.33], "O57": [7.92, 1.18, 0.57], "O59": [7.46, 2.79, 2.75], "O62": [7.38, 8.89, 10.44], "O66": [10.64, -0.29, 0.03], "O67": [5.34, 7.79, 2.11], "O69": [3.74, 5.53, 7.43], "O70": [5.59, 2.48, 7.39], "O72": [2.22, 10.15, 10.84], "O74": [8.82, 4.72, 7.45], "O75": [5.65, 8.3, 6.18], "Ta76": [8.6, 10.27, 11.38], "Ta77": [4.25, 2.01, 2.79], "Ta78": [6.39, 1.93, 10.87], "Ta80": [2.85, 3.34, -0.28], "Ta82": [2.72, 3.9, 7.19], "Ta83": [1.05, 0.33, 10.14], "Ta84": [7.86, 7.86, 8.61], "Ta87": [8.03, 0.25, 8.1], "Ta89": [5.66, 8.82, 0.3], "Ta91": [5.21, 6.44, 6.63], "Ta93": [4.45, 6.0, 1.45], "Ta94": [7.29, 3.5, 7.13], "Ta96": [4.52, 0.95, 7.1], "Ta98": [7.61, 0.89, 2.58], "Ta103": [2.16, 5.93, 4.4], "Ta104": [6.17, 9.92, 5.31], "B106": [4.72, 8.89, 2.69]}}, {"charge": "+1", "unpaired_electrons": 0, "carriers": "on or beside the defect", "lowest_of_the_charges_tried_at_fermi_levels": "above 4.22 eV", "formation_energy_in_r2scan_ev": -1.4, "correction_included_in_hse06_ev": 0.15, "bonds_of_the_added_B": "O at 1.41, O at 1.46, O at 1.51, Ta at 2.25 Å", "other_minima": [{"uncorrected_energy_over_this_in_hse06_ev": 0.15, "unpaired_electrons": 0}], "unpaired_electrons_tried_in_either_method": [0, 2], "starts": {"HSE06": 3, "r²SCAN": 28}, "largest_force_ev_per_angstrom": 0.024, "relaxed_positions_of_atoms_that_moved_over_0.15_angstrom": {"O1": [6.35, 0.13, 3.73], "O2": [3.05, 2.01, 6.68], "O3": [4.32, 4.89, -0.16], "O4": [6.11, 5.37, 5.39], "O6": [4.62, 9.12, 3.94], "O9": [0.91, 4.14, 7.36], "O11": [3.28, 3.02, 1.7], "O13": [4.21, 9.81, 1.49], "O14": [8.8, 11.0, 9.61], "O17": [3.69, 0.04, 8.52], "O18": [5.67, 1.42, 1.56], "O19": [4.56, 2.18, 10.69], "O21": [6.51, 0.79, 9.44], "O22": [9.56, -0.07, 7.0], "O29": [2.97, 3.58, 9.07], "O31": [8.14, 2.17, 7.91], "O35": [7.17, 9.54, 8.09], "O41": [5.81, 5.08, 2.22], "O42": [2.14, 9.38, 3.61], "O43": [8.36, 7.57, 6.88], "O47": [2.67, 7.24, 0.92], "O49": [4.19, 10.63, 5.76], "O50": [6.52, 0.2, 6.57], "O51": [6.83, 3.7, 10.33], "O53": [1.63, 4.72, 0.3], "O54": [2.75, 4.35, 5.31], "O57": [7.93, 1.17, 0.52], "O59": [7.47, 2.8, 2.67], "O60": [0.37, 1.04, 5.5], "O62": [7.4, 8.89, 10.48], "O66": [10.68, -0.32, -0.02], "O69": [3.73, 5.5, 7.38], "O72": [2.25, 10.04, 10.83], "O75": [5.6, 8.3, 6.1], "Ta76": [8.63, 10.26, 11.36], "Ta77": [4.28, 1.96, 2.77], "Ta78": [6.4, 1.95, 10.84], "Ta80": [2.86, 3.32, -0.29], "Ta82": [2.7, 3.86, 7.17], "Ta87": [8.01, 0.25, 8.07], "Ta89": [5.66, 8.85, 0.38], "Ta93": [4.42, 6.01, 1.43], "Ta96": [4.51, 0.91, 7.09], "Ta104": [6.11, 9.92, 5.2], "Ta105": [2.32, 9.06, 1.62], "B106": [4.32, 8.79, 2.6]}}]}